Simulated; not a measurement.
{"formula": "LiZn2Mn3O8", "space_group": "C2/m", "property": "electric field gradients and quadrupole couplings", "method": {"name": "r²SCAN+U (U = 1.7 eV on Mn)", "program": "dft", "known_error": "In our tests on 74 crystals, none a known magnet or with a U, 83 quadrupole couplings lay typically 10% from the measured ones, but small ones can be far off, and in four salts with nearly degenerate d orbitals Fe's Mössbauer splittings were mostly 1.6 to 3 times too large."}, "notes": ["The gradients are for atoms at rest. Vzz is the tensor's principal value of largest size. A coupling is the size of eQVzz/h, for the isotope's tabulated quadrupole moment Q (Stone, IAEA, INDC(NDS)-0833, 2021). A site's number counts its element's sites in the structure's order.", "The gradients are those of the magnetic state, whose order, uneven filling of the orbitals or slight distortion can give a site a gradient or an asymmetry that the structure's symmetry forbids. Where it makes a site's atoms differ, the largest is given. An NQR line leaves out the hyperfine field of that order, which would split it.", "The remaining notes are on the crystal's structure and ground state.", "In our tests on oxides, the gap in r²SCAN with a U missed measured ones by 0.5 eV on average, and was about as often too wide as too narrow.", "r²SCAN+U can choose the wrong magnetic order, or give one to a crystal that really has none."], "caution": "Some of these results are doubtful; see the notes after them.", "values": {"sites": {"Li": {"Vzz_1e21_V_per_m2": 0.072, "asymmetry": 0.72, "isotope": "7Li", "quadrupole_coupling_size_MHz": 0.07, "highest_NQR_line_MHz": 0.038}, "Zn": {"Vzz_1e21_V_per_m2": 1.5, "asymmetry": 0.8, "isotope": "67Zn", "quadrupole_coupling_size_MHz": 4.41, "highest_NQR_line_MHz": 1.21}, "Mn1": {"Vzz_1e21_V_per_m2": 2.28, "asymmetry": 0.34, "Vzz_axis": "at 78° to its shortest bond (to O)", "isotope": "55Mn", "quadrupole_coupling_size_MHz": 18.2, "highest_NQR_line_MHz": 5.33}, "Mn2": {"Vzz_1e21_V_per_m2": 3.15, "asymmetry": 0.96, "Vzz_axis": "at 89° to its shortest bond (to O)", "isotope": "55Mn", "quadrupole_coupling_size_MHz": 25.2, "highest_NQR_line_MHz": 6.7}, "O1": {"Vzz_1e21_V_per_m2": -8.62, "asymmetry": 0.04, "isotope": "17O", "quadrupole_coupling_size_MHz": 5.34, "highest_NQR_line_MHz": 1.6}, "O2": {"Vzz_1e21_V_per_m2": -6.75, "asymmetry": 0.06, "isotope": "17O", "quadrupole_coupling_size_MHz": 4.18, "highest_NQR_line_MHz": 1.25}, "O3": {"Vzz_1e21_V_per_m2": -7.81, "asymmetry": 0.57, "isotope": "17O", "quadrupole_coupling_size_MHz": 4.84, "highest_NQR_line_MHz": 1.37}}}, "structure": {"cell": {"a": 10.18, "b": 5.762, "c": 5.682, "beta": 122.61}, "sites": [["Li", "2a", 0, 0, 0], ["Zn", "4i", 0.3942, 0, 0.6302], ["Mn", "2c", 0, 0, 0.5], ["Mn", "4e", 0.25, 0.25, 0], ["O", "4i", 0.2457, 0, 0.2197], ["O", "4i", 0.2602, 0, 0.786], ["O", "8j", 0.0296, 0.2308, 0.7662]], "relaxed_in": "r²SCAN+U (U = 1.7 eV on Mn)", "starting_structure": "a guess, made by putting other elements into another crystal's structure, and relaxing or resizing it with learned potentials"}, "ground_state": {"method": "r²SCAN+U", "program": "dft", "energy_above_hull_meV_per_atom": 6, "magnetic_order": "ferromagnetic", "kind_of_order_is_decided_in_this_method": false}, "notes_on_the_results": {"notes": ["By Löwdin's projections, Mn1's d orbitals hold 5.05 electrons, and dxy + dx²−y² − (dxz + dyz)/2 − dz² is −0.30, with z along the axis of Vzz; Mn2's d orbitals hold 4.96 electrons, and dxy + dx²−y² − (dxz + dyz)/2 − dz² is +0.05, with z along the axis of Vzz. These counts move charge from anions to cations, so they compare only between sites with like neighbours, and to about 0.03 electron. A positive imbalance makes Vzz more positive, but uneven p orbitals, which aren't counted, often outweigh it.", "Where the asymmetry is near 1, Vzz's sign and axis say little.", "The remaining notes are on the crystal's structure and ground state.", "The magnetic order is undecided, since the lowest states are too close to rank with confidence.", "The gap depends on the order: in r²SCAN+U and on the same k-points, another state, with opposed spins and no net moment, has a gap that is 0.54 eV wider.", "The electrons with a U may settle in several states, and this is the lowest that a search found in this cell."]}, "run_times": {"this_property": ["r²SCAN+U single point with electric field gradients (14 atoms, 320 k-points, spin-polarised): 25 s on 16 vCPUs (Intel Xeon).", "r²SCAN+U single point (14 atoms, 320 k-points, spin-polarised): 43 s on 16 vCPUs (Intel Xeon).", "Together these used 18 vCPU-minutes."]}}